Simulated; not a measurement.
{"formula": "RbSrAsCl6", "space_group": "P312", "property": "relaxed structure and formation energy", "method": {"name": "r²SCAN+rVV10", "program": "dft"}, "notes": ["A learned potential took the relaxation's first steps, and DFT finished it. No distortion of lower symmetry was looked for, except any that an order of spins or orbitals brings, so the crystal may be unstable against one.", "The hull is built from a list of measured and predicted phases of these elements, in the same method. Most of those were relaxed by a learned potential and then loosely by DFT, which in a few left the potential's cell as it was.", "The formation energy is relative to bcc Rb, fcc Sr (ferromagnetic in r²SCAN+rVV10, unlike the real metal; the moments lower that metal by about 8 meV per Sr atom), grey As and Cl₂ molecules.", "Our list of phases has no other structure of this formula, so none was compared.", "The gap of a halide in r²SCAN+rVV10 is typically 25 to 35% too narrow, by our tests."], "values": {"formation_energy_eV_per_atom": -1.816, "energy_above_hull_meV_per_atom": 102, "cohesive_energy_eV_per_atom": 3.34, "band_gap_eV": 3.83, "gap_is_direct": false, "least_direct_gap_eV": 3.89, "density_g_per_cm3": 2.61, "volume_Å3_per_atom": 32.52, "magnetic_order": "none", "dimensions_of_bonding": 3, "is_polar": false, "nearest_neighbours_Å": {"As–Cl": 2.51, "Sr–Cl": 2.87, "Rb–Cl": 3.24}, "neighbours": {"Rb": "6 Cl at 3.24 Å [RbCl₆ octahedron, angles 85 to 97°]", "Sr": "6 Cl at 2.87 Å [SrCl₆ octahedron, angles 75 to 96°]", "As": "6 Cl at 2.51 Å [AsCl₆ octahedron, angles 88 to 94°]", "Cl": "1 As at 2.51 Å, 1 Sr at 2.87 Å and 1 Rb at 3.24 Å"}, "lowest_mixture_of_other_formulas": [{"formula": "Rb3As2Cl9", "space_group": "P-3m1", "share_of_atoms": 0.518, "formation_energy_eV_per_atom": -1.555, "structure_is_from": "OQMD"}, {"formula": "SrCl2", "space_group": "Pnma", "share_of_atoms": 0.333, "formation_energy_eV_per_atom": -2.932, "structure_is_by_analogy": true}, {"formula": "AsCl3", "space_group": "P2_12_12_1", "share_of_atoms": 0.148, "formation_energy_eV_per_atom": -0.905, "structure_is_from": "the Materials Project"}], "energy_above_that_mixture_meV_per_atom": 102}, "structure": {"cell": {"a": 7.091, "c": 6.723}, "sites": [["Rb", "1a", 0, 0, 0], ["Sr", "1d", "1/3", "2/3", 0.5], ["As", "1f", "2/3", "1/3", 0.5], ["Cl", "6l", 0.3885, 0.0391, 0.7191]], "relaxed_in": "r²SCAN+rVV10", "before_relaxation": {"source": "a calculated one from the Alexandria database", "space_group": "P312", "cell": {"a": 7.166, "c": 7.164}, "sites": [["Rb", "1a", 0, 0, 0], ["Sr", "1d", "1/3", "2/3", 0.5], ["As", "1f", "2/3", "1/3", 0.5], ["Cl", "6l", 0.388, 0.0394, 0.707]]}}, "notes_on_the_results": {"notes": ["Through its 6 Cl, Sr shares edges with 3 As. Through its 6 Cl, As shares edges with 3 Sr. That count leaves out Rb.", "The SrCl₂ in the mixture lies 9 meV per atom below a measured form, which is in space group Fm-3m (COD 1541509).", "No moments survive from a start with parallel spins.", "The band gap is indirect, from A to a point near k = (0.33, 0.33, 0.25). The least direct gap lies at a point near k = (0.33, 0.33, 0.25). Here k is in the reciprocal axes of the conventional cell."], "on_the_method": {"known_error": "On compounds with a large volume per atom in our tests, it missed measured formation enthalpies by 0.06 eV per atom and volumes by 1.7% on average. Its competing phases and elements may have used any of our builds. Put on one zero, their energies agreed within 0.13 meV per atom in nine of ten, but about one magnetic run in fifty ended in another state."}}, "run_times": {"relaxation_and_ground_state": ["The learned potential PET-MAD, first guess at the structure, which DFT may not use (9 atoms): 8 s on 4 vCPUs (AMD EPYC).", "r²SCAN+rVV10 single point, 2 runs (9 atoms): 18 s (150 k-points) and 20 s (4×4×4 k-mesh, spin-polarised) on 4 vCPUs (Intel Xeon).", "r²SCAN+rVV10 relaxation (9 atoms, 4×4×4 k-mesh, 6 steps): 22 s on 4 vCPUs (Intel Xeon).", "r²SCAN+rVV10 single point with band energies, 3 runs (9 atoms, 4×4×4 k-mesh): from 18 s (bands at 12 k-points) to 30 s (bands at 35 k-points) on 4 vCPUs (Intel Xeon), summing to 72 s.", "Together these used 9.3 vCPU-minutes."]}}